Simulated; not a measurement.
{"formula": "Ti3Ag", "space_group": "Pm-3n", "property": "optical response and colour of a metal", "method": {"name": "r²SCAN", "program": "dft", "known_error": "In our tests on 21 metals, its reflectance near 633 nm missed the measured one by 4 percentage points in the median, but by 19 to 28 in copper, TiN and AuAl₂, and in an earlier test by 38 in VN."}, "notes": ["The spectrum is that of independent particles, without local fields or spin–orbit coupling. The free electrons' damping isn't calculated, but taken as 0.1 eV. The transitions between bands are smeared by 0.1 eV, and their lifetimes, which would smooth peaks and dips, are left out.", "A reflectance is a flat surface's at normal incidence, and the colour is that of its mirror reflection in daylight. They and ε are means over polarisations. The film is free-standing and has that mean ε, and the sunlight is AM1.5G. The sphere is far smaller than the wavelength, and a value for a range is a mean over photon energy.", "The lowest plasmon is taken as the first energy at which ε₁ rises through zero with an ε₂ under 2, or under 5 if that zero is sharp. The strongest peak of energy loss can lie far higher. Over 8 eV ε₁ often grazes zero, so the plasmon can be many eV wide, and another zero could have counted. Its energy hasn't been tested against measurement."], "caution": "Some of these results are doubtful; see the notes after them.", "structure": {"cell": {"a": 5.127}, "sites": [["Ti", "6c", 0.25, 0, 0.5], ["Ag", "2a", 0, 0, 0]], "relaxed_in": "r²SCAN", "starting_structure": "a calculated one from the Alexandria database"}, "values": {"unscreened_plasma_energy_of_free_electrons_eV": 2.18, "least_unscreened_plasma_energy_over_polarisations_eV": 2.11, "lowest_plasmon_eV": 13.9, "interband_onset_eV": null, "reflectance_percent": {"450 nm": 49, "550 nm": 61, "633 nm": 69, "650 nm": 69}, "permittivity_at_633_nm": {"ε1": -13, "ε2": 20}, "interband_ε2": {"0.5 eV": 84, "0.75 eV": 66, "1 eV": 48, "1.25 eV": 47, "1.5 eV": 46, "2 eV": 19, "3 eV": 11, "5 eV": 5.7}, "plasmonic_quality_−ε1/ε2_at_633_nm": 0.66, "colour_CIELAB": {"L*": 83, "a*": 0, "b*": 11, "C*": 11}, "sunlight_absorbed_by_an_opaque_piece_percent": 36, "daylight_through_a_10_nm_film_percent": 26, "absorption_of_a_small_sphere_in_water_um2_per_um3": {"400 to 700 nm": 19, "700 to 1350 nm": 3.2}, "mean_interband_ε2_from_800_to_2500_nm": 57}, "ground_state": {"method": "r²SCAN", "program": "dft", "energy_above_hull_meV_per_atom": 58, "magnetic_order": "antiferromagnetic"}, "notes_on_the_results": {"notes": ["The free electrons' plasma energy is 2.18 eV (2.2 at 39° from a, 2.2 at 37° from b and 2.1 at 55° from c). The mean ε₁ first rises through zero at 0.32 eV, but with an ε₂ of 119 that is too damped to count as a plasmon. The lowest zero that is sharp, or has little loss, is the plasmon at 13.90 eV.", "Up to 8 eV, the mean ε₂ of the transitions between bands has a local peak of 7.6 at 5.6 eV. It is already over 1 at 0.3 eV, the lowest energy that is looked at, so no onset is given. A clear window, in which it stays under 1 just above the plasmon, is looked for only where the plasmon lies under 5 eV.", "The absorption of a small sphere of it in water has no strong, clear peak between 0.5 and 5 eV, but rises to 93 μm² per μm³ by 5 eV. The sphere's plasmon needs ε₁ near −3.5 and a small ε₂.", "From 0.68 eV to 0.96 eV, ε₁ is negative for one polarisation and positive for another, and that is the widest of several such stretches. But to count as hyperbolic it has to be larger in size than ε₂ in both, and no such range is 0.05 eV wide. Within that stretch it comes nearest at 0.76 eV, where ε is −3.8 + 66i at 45° from b and 9.4 + 64i at 55° from c.", "r²SCAN puts the filled d bands of Ag too high, so any transitions from them begin too low, in a true metal by some tenths of an eV. These are the figures of the magnetic order that is given, and can change much with that order. The plasma energy and colour can be far off if the moments are false. Its magnetic order, with its orbitals, has less symmetry than the structure, and so adds to any difference between polarisations. Domains, or warmth, would average that part out.", "The remaining notes are on the crystal's structure and ground state.", "DFT often gives a metal weak moments that the real one lacks, so this one's may not be real.", "In its magnetic order, a distortion shifts atoms by up to 0.02 Å, which is averaged out in the structure that is given."]}, "run_times": {"this_property": ["r²SCAN single point with independent-particle optics (16 atoms, 7×7×7 k-mesh, 252 bands, k·p interpolation between the k-points, spin-polarised): 80 s on 16 vCPUs (AMD EPYC)."]}}